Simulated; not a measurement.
{"step": "Ir(MeCp)(chd)* + O* → Ir(chd)* + cyclo[C(CH3)(O)CHCHCHCH]*", "abbreviations": {"MeCp": "methylcyclopentadienyl, C6H7", "chd": "1,3-cyclohexadiene, C6H8"}, "face": "Ir(211)", "about": "Part of a network of reactions for the thermal atomic layer deposition of Ir on itself. The slab was cut from the crystal at rev-vdW-DF2's lattice (a = 3.859 Å), and is 8.5 Å thick, with its lowest 50% of atoms held. It has (111) terraces three atoms wide, between (100) steps. In rev-vdW-DF2's tests of this slab with Cl, CO and an adatom, a finer k-mesh than the energies' moved an energy of adsorption by up to 0.008 eV (0.4%), a wider cell (where the site was the same) by 0.009 eV (0.5%), and more held layers by 0.02 eV (1.2%), where the percentages are of those energies' mean size.", "method": "Plane-wave PAW DFT in our DFT code. rev-vdW-DF2 made the structures and vibrations, from starts that learned potentials proposed, and r²SCAN+rVV10, optB88-vdW and RPBE are single points on those structures. optB88-vdW is close kin to rev-vdW-DF2, so their agreement shows little, and RPBE has no dispersion, so it binds large fragments too weakly. A star marks what is adsorbed. Each fragment is alone in its cell on a clean face, where a film that grows is crowded and rough. Energies are electronic, with no zero-point energy unless they say so. The slab is Ir120, with its lowest 60 atoms held, in a cell of 1.82 nm² by 27.5 Å, with a dipole correction. Its k-mesh is 2×2 shifted for structures and 2×2 shifted for energies, which are extrapolated from a Gaussian smearing of 0.2 eV. Each energy had a search for lower electronic states. rev-vdW-DF2's also tested for a magnet, and the other methods have spin only where it found one. Wavenumbers are with the slab held still, so by the reduced mass the stretch of a bond to one of its atoms is too low, by up to about half where that atom is much the lighter. Reactants and products are each at their lowest found, and apart, from runs that aren't among those timed here. For a metal complex that any cycle doses, a whole silane, H2, O2, O3 and N2O, that is only among the forms in which it lands from the gas. Atoms count as bonded within 1.22 times the sum of their covalent radii plus 0.1 Å, and hollows of different stacking aren't told apart.", "search": "The learned potential PET-MAD began 32 scans, and refined the lowest. Another learned potential climbed from 32 copies of the lowest tops. DFT tried 3 of the lowest paths, and a lower one may exist. Moves between sites and conformers are taken to be faster than the step. One calculator jumped between all these structures, which is the likely cause of any warning on its trajectory's energy.", "known_errors": ["Against 15 barriers of small molecules on Ru, Rh, Ir and NiAl, derived from measurements (three are those of functionals that match molecular beams, one of them RPBE), the mean absolute error was 0.41 eV (46% of the mean size) in rev-vdW-DF2, 0.50 (55%) in r²SCAN+rVV10, 0.35 (39%) in optB88-vdW and 0.16 (18%) in RPBE. On average rev-vdW-DF2 put the 7 from the gas 0.56 eV (77%) too low, the 5 splittings on the surface 0.29 eV (31%) too low and the 3 recombinations 0.28 eV (22%) too high. In rev-vdW-DF2, 29 differences between them of over 0.2 eV (0.87 on average) were 58% off, and 86% had the right sign. So rev-vdW-DF2 missed our pass mark (0.2 eV and 25%, with differences under 50% off and 85% right in sign). RPBE met it. Trends between faces are barely tested. No measured case had a halogen, a precursor or a large ligand, or was on Mo or a silicide.", "In all 26 whole reactions that were checked against tabulated enthalpies (of metal halides, carbonyls and RuO₄), all four methods put the way from the gaseous precursor to the film too far uphill, by a mean 1.6 to 1.9 eV a molecule (47% to 57% of the mean size). Their spread doesn't show this error, and how it's shared among the steps is unknown.", "A random 162 steps were searched again on PET-MAD alone, about three times as hard and from another seed. In rev-vdW-DF2 its top was over 0.1 eV lower (about 14% of a typical barrier) in 24, and that much higher in 11. Only 10 of the lower ones were converged saddles that lead to the products, and those were at most 0.5 eV lower.", "As a test of the program alone, VASP made r²SCAN+rVV10 single points on the same structures for 1099 steps of smaller fragments without spin. Its barriers differed from our DFT code's by a mean 0.004 eV (0.6% of their mean size), and by at most 0.03."], "outcome": "The top is a saddle that was converged on DFT's forces, with a negative curvature along its mode. DFT relaxations from its two sides gave the structures before and after it. Those could stop at 0.05 eV/Å, so either may be a shelf and no true minimum. It's the highest point of a path of several stages, not all of which DFT followed.", "reaction_energy_eV": {"rev-vdW-DF2": -0.49, "r²SCAN+rVV10": -0.54, "optB88-vdW": -0.51, "RPBE": -0.68, "range": "0.19 eV, 34% of their mean size (0.05 eV without RPBE)", "signs": "agree"}, "in_rev-vdW-DF2": {"apart": {"Ir(MeCp)(chd)*": "Ir to 5 Ir; C to 1 Ir (×7)", "O*": "O to 2 Ir", "Ir(chd)*": "Ir to 5 Ir; C to 1 Ir (×2)", "cyclo[C(CH3)(O)CHCHCHCH]*": "O to 1 Ir; C to 1 Ir (×4)"}, "along_the_path": {"before": {"eV_against_the_top_on_the_structures_mesh": -1.01, "parting_Ir1–C9_Å": 2.16, "forming_C6–O29_Å": 3.41, "bonded": "Ir to 2 Ir; C to 1 Ir; O to 2 Ir"}, "top": {"eV_against_the_top_on_the_structures_mesh": 0.0, "parting_Ir1–C9_Å": 2.08, "forming_C6–O29_Å": 2.03, "bonded": "Ir to 2 Ir; C to 1 Ir; O to 3 Ir"}, "after": {"eV_against_the_top_on_the_structures_mesh": -0.64, "parting_Ir1–C9_Å": 2.1, "forming_C6–O29_Å": 1.45, "bonded": "Ir to 2 Ir; C to 1 Ir; O to 2 Ir"}}, "at_the_top": {"bonds_to_the_slab_Å": {"Ir1–Ir(s)": [2.64, 2.75], "C13–Ir(s)": [2.18], "O29–Ir(s)": [2.04, 2.1, 2.25]}, "own_bonds_Å": {"C2–C6": 1.49, "Ir1–C7": 2.3, "C6–C7": 1.45, "Ir1–C9": 2.08, "C7–C9": 1.44, "Ir1–C11": 2.21, "C9–C11": 1.45, "C6–C13": 1.5, "C11–C13": 1.51, "Ir1–C15": 2.21, "Ir1–C17": 2.18, "C15–C17": 1.43, "Ir1–C19": 2.18, "C17–C19": 1.44, "C19–C21": 1.52, "C21–C24": 1.54, "Ir1–C27": 2.23, "C15–C27": 1.42, "C24–C27": 1.51}, "bader_charge_e": -0.28, "bader_charges_e": {"Ir1": 0.41, "C2": 0.03, "C6": 0.1, "C7": -0.08, "C9": -0.1, "C11": -0.1, "C13": -0.1, "C15": -0.09, "C17": -0.1, "C19": -0.07, "C21": 0.06, "C24": 0.06, "C27": -0.08, "O29": -0.8}, "work_function_eV": {"clean": 5.53, "with_it": 4.31}, "d_band_centre_of_the_bonded_atoms_when_clean_eV": -2.06, "largest_move_of_a_slab_atom_Å": 0.14, "wavenumbers_cm-1": "345i 39 46 55 81 89 111 113 155 169 195 215 224 253 255 294 313 353 357 372 417 439 473 526 551 590 604 613 638 734 781 820 822 829 832 856 860 871 894 900 903 934 943 959 978 988 994 1006 1018 1028 1050 1099 1124 1136 1159 1194 1216 1222 1247 1283 1297 1310 1314 1344 1363 1381 1399 1405 1413 1417 1443 1452 2901 2909 2911 2922 2948 2961 2973 3020 3037 3046 3057 3059 3090 3098 3107", "structure_Å": "Ir1 0.00 0.00 2.37; C2 -4.08 1.77 2.46; H3 -3.86 2.76 2.88; H4 -4.63 1.89 1.51; H5 -4.75 1.24 3.16; C6 -2.85 0.96 2.29; C7 -1.88 0.85 3.37; H8 -1.76 1.64 4.11; C9 -1.58 -0.53 3.60; H10 -1.35 -1.00 4.56; C11 -1.86 -1.18 2.33; H12 -1.83 -2.26 2.20; C13 -2.85 -0.34 1.54; H14 -3.87 -0.77 1.51; C15 2.04 0.85 2.52; H16 2.41 1.49 1.71; C17 2.10 -0.58 2.41; H18 2.60 -1.06 1.57; C19 1.40 -1.28 3.45; H20 1.26 -2.36 3.30; C21 1.57 -0.81 4.88; H22 2.57 -1.10 5.23; H23 0.86 -1.35 5.54; C24 1.37 0.71 4.99; H25 2.20 1.18 5.54; H26 0.45 0.95 5.56; C27 1.27 1.34 3.61; H28 1.01 2.40 3.59; O29 -1.94 2.35 1.13; Ir(s) -0.46 1.42 0.06; Ir(s) 0.06 -1.27 0.05; Ir(s) -2.40 -0.36 -0.59; Ir(s) -2.93 2.34 -0.71; Ir(s) -1.09 4.12 0.03"}}, "notes": ["Whatever has over nine atoms other than H is in a wider cell than the rest. Each energy is taken against its own cell's clean slab."], "doubts": ["Some of these results are doubtful; see the notes after them."], "notes_on_the_results": {"doubts": ["Ir(MeCp)(chd)* has a ring that lies on the slab, and holds its Ir by only one carbon, so it's well on the way to splitting."]}, "run_times": ["a search for a fragment's poses with the learned potential PET-MAD (148 atoms): 3,500 s on 16 vCPUs (Intel Xeon).", "a search for a step's saddles with the learned potential PET-MAD (149 atoms): 4,455 s on 16 vCPUs (Intel Xeon).", "rev-vdW-DF2 search for a saddle and its ends in our DFT code, with the learned potential PET-MAD choosing the steps (149 atoms): 9,549 s on 16 vCPUs (Intel Xeon).", "rev-vdW-DF2 relaxation of a slab in our DFT code (120 atoms): 117 s on 16 vCPUs (AMD EPYC).", "rev-vdW-DF2 single point on a slab in our DFT code, with a search for lower electronic states, 3 runs (120 to 149 atoms): 104 to 699 s each on 16 vCPUs (AMD EPYC).", "r²SCAN+rVV10 single point on a slab in our DFT code, with a search for lower electronic states, 2 runs (120 to 149 atoms): 311 to 323 s each on 16 vCPUs (AMD EPYC).", "optB88-vdW single point on a slab in our DFT code, with a search for lower electronic states, 2 runs (120 to 149 atoms): 118 to 120 s each on 16 vCPUs (AMD EPYC).", "RPBE single point on a slab in our DFT code, with a search for lower electronic states, 2 runs (120 to 149 atoms): 76 to 82 s each on 16 vCPUs (AMD EPYC).", "searches for saddles and their ends with a learned potential, and not DFT (149 atoms): 29 s on one shared H100.", "rev-vdW-DF2 force constants of an adsorbate by finite differences in our DFT code, 5 runs (149 atoms): 1,695 to 3,787 s each on 16 vCPUs (AMD EPYC, Intel Xeon)."]}